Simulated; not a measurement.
{"formula": "Cu(O2)F", "space_group": "C222_1", "property": "Bader charges", "method": {"name": "r²SCAN+rVV10, with Bader's analysis of the density", "program": "our DFT code", "known_error": "In our tests on over 100 crystals, our DFT code's and VASP's mean charges of an element differed by 0.01 e in the median, and by about 0.3 e at most, in perchlorates, where our DFT code's match a calculation with all the electrons."}, "notes": ["A Bader charge is not an oxidation state: in a salt it's usually smaller, and in an alloy it also counts how the atoms share the space.", "Our own script averages the atoms' charges, and gives any maximum of the density on a bond between two like atoms of a non-metal or metalloid to those atoms.", "Electrons between the atoms, as in an electride, count as an atom's unless the density has a maximum there.", "The remaining notes are on the crystal's structure and ground state.", "r²SCAN+rVV10 puts Cu's and Ag's filled d levels too high, so such a compound's gap is typically 0.8 to 1.5 eV too narrow, and can close."], "caution": "The crystal's structure or ground state is in some doubt; see the notes after the results.", "structure": {"cell": {"a": 6.263, "b": 5.737, "c": 4.546}, "sites": [["Cu", "4a", 0.2145, 0, 0], ["O", "8c", 0.1026, 0.3639, 0.7719], ["F", "4b", 0, 0.1224, 0.25]], "relaxed_in": "r²SCAN+rVV10", "starting_structure": "a calculated one from the Alexandria database"}, "values": {"mean_charges_e": {"Cu": 1.31, "O": -0.31, "F": -0.69}, "mean_basin_volumes_Å3": {"Cu": 9.2, "O": 10.1, "F": 11.5}}, "ground_state": {"method": "r²SCAN+rVV10", "program": "our DFT code", "energy_above_hull_meV_per_atom": 129, "magnetic_order": "none"}, "notes_on_the_results": {"notes": ["The remaining notes are on the crystal's structure and ground state.", "The crystal's relaxation moved far from the starting structure.", "The crystal's strongest bonds, judged by their lengths, formed layers before its relaxation, and now form a three-dimensional network.", "Another structure of this formula, one from the Materials Project in space group Pmn2_1, lies 8 meV per atom below the crystal."]}, "run_times": {"this_property": ["Our DFT code, r²SCAN+rVV10 single point with Bader charges (8 atoms, 1,152 k-points): 33 s on 4 vCPUs (AMD EPYC)."]}}